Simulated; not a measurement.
{"formula": "FeAl", "space_group": "P4/mmm", "property": "the elastic constants, and the bulk, shear and Young's moduli, in a hybrid", "method": {"name": "small strains in a hybrid, starting from the crystal as relaxed in HSEsol", "program": "dft", "run_in": "HSEsol", "as_run": ["There are no reliable elastic constants in HSEsol. By its stresses some strain costs next to nothing, or lowers the energy. That shows little in a magnet with next to no gap, since in our tests of HSE06 this calculation made 3 of 14 such crystals seem unstable, bcc Fe and fcc Ni among them."], "in_general": "The crystal is strained slightly along each independent direction, in the hybrid that relaxed it and its own magnetic order. Each cell's atoms are relaxed on a coarse k-mesh, and r²SCAN's change of stress on a fine one corrects for that, except in a magnetic or correlated insulator, or where a strain nearly closes r²SCAN's gap. The moduli are Hill's means at 0 K. The DFT code relaxes the crystal and each strained cell's atoms, and gives the stresses. Our own scripts combine them and fit the constants."}, "caution": "Some of these results are doubtful; see the notes after them.", "structure": {"cell": {"a": 3.118, "c": 2.687}, "sites": [["Fe", "1a", 0, 0, 0], ["Al", "1d", 0.5, 0.5, 0.5]], "relaxed_in": "HSEsol", "starting_structure": "a measured one from the Crystallography Open Database"}, "values": {"bulk_modulus_in_GPa": null, "shear_modulus_in_GPa": null, "Young's_modulus_in_GPa": null}, "notes_on_the_results": {"notes": ["There are no reliable elastic constants in HSEsol. By its stresses some strain costs next to nothing, or lowers the energy. That shows little in a magnet with next to no gap, since in our tests of HSE06 this calculation made 3 of 14 such crystals seem unstable, bcc Fe and fcc Ni among them.", "A linear fit to the stresses all the same gives, in GPa, C₁₁ = 104, C₁₂ = 169, C₁₃ = 71.8, C₃₃ = 280, C₄₄ = 80.1, C₆₆ = 147 (atoms relaxed under strains of about 2%, x along a and y in the plane of a and b). By those the crystal would be mechanically unstable. These numbers may be far off, and don't count as results."]}, "run_times": {"this_calculation": ["r²SCAN relaxation in a fixed cell for the elastic constants, 5 runs (4 atoms, 7,803 k-points, spin-polarised, 1 step): 17 to 47 s each on 16 vCPUs, summing to 2.7 min.", "HSEsol relaxation in a fixed cell for the elastic constants, 5 runs (4 atoms, 432 k-points, spin-polarised, 1 step): 43 to 88 s each on 16 vCPUs, summing to 4.8 min.", "r²SCAN single point for the elastic constants, 9 runs (4 atoms, spin-polarised): from 7 s (432 k-points) to 14 s (686 k-points) on 4 vCPUs (Intel Xeon), summing to 95 s.", "r²SCAN single point for the elastic constants, 5 runs (4 atoms, 7,803 k-points, spin-polarised): 12 to 37 s each on 16 vCPUs, summing to 1.9 min.", "HSEsol single point for the elastic constants, 4 runs (4 atoms, 686 k-points, spin-polarised): 94 s to 2.8 min each on 16 vCPUs, summing to 8.2 min.", "Together these used 4.8 vCPU-hours."]}}